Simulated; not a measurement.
{"material": "amorphous Al₃₆La₃₂Si₃₂ oxynitride with 32% N", "family": "silicate glasses and oxynitrides", "design": {"base": "Al", "second": "La", "second_percent": 32, "third": "Si", "third_percent": 32, "fourth": null, "fourth_percent": 0, "nitrogen": 32}, "nominal_atomic_percent": {"Al": 14.81, "La": 13.16, "N": 18.84, "O": 40.03, "Si": 13.16}, "method": "One cell of this glass, which learned potentials quenched from the melt and DFT then relaxed. One cell's values scatter about the glass's. Springs kept the hot anions from pairing. So fast a quench leaves more disorder than a real glass has, and the composition may really crystallise or unmix. VASP then calculated the cells in r²SCAN+rVV10 at one k-point, without spin. A cell counts as relaxed if no force is over 0.15 eV/Å. A learned potential proposes how the ions follow a strain or a field, and directions in which it slides are pinned. That can leave one cell's modulus a fifth too high. The moduli are Voigt's averages, an upper bound. Neighbours are counted within 1.32 times the cation's usual distance to its three nearest anions, and their means are over the cations. The mean bond length averages each kind of bond's median. The formation energy is from the elements' crystals and molecules, whose runs had their own cutoff and k-meshes, with no correction. The electrons' responses are plain r²SCAN's. The spectrum is of independent electrons on a finer mesh, with the empty bands raised by HSE06's shift. Tauc's line is fitted where α is 30,000 to 200,000 per cm, and no gap is given where it ends well below the cells' lowest transitions. The index is at 633 nm, from ε∞ in a finite field, with that spectrum's dispersion.", "check_against_measurements": {"summary": "Against measurements on dense films and bulk glasses of oxides and oxynitrides, this method's mean error, and its root-mean-square error in a change, were: density 1% low and 5% (45 cases); Young's modulus 18% low and 21% (29 cases); index 1% high and 3% (34 cases); dielectric constant κ 3% low and 37% (76 cases); Tauc gap 13% low and 23% (31 cases, and 1 with no value). Over amorphous materials of all sorts, they were 1% high and 2% for 50 bond lengths, and 1% high and 13% for 53 coordination numbers. No formation energy or thermal conductivity was compared.", "properties": {"density": {"bar": "met", "least_change_taken_as_resolved": "12%"}, "Young's modulus": {"bar": "missed, with an error in a change of 21% (23% among films), against a bar of 11% and 64% for predicting no change", "least_change_taken_as_resolved": "26%"}, "refractive index": {"bar": "missed, with an error in a change of 4.1% among films, against a bar of 3.5% and 19% for predicting no change", "least_change_taken_as_resolved": "7%"}, "dielectric constant κ": {"bar": "missed, with an error in a change of 37% (45% among films), against a bar of 15% and 90% for predicting no change", "least_change_taken_as_resolved": "45%"}, "Tauc gap": {"bar": "missed, with an error in a change of 23%, against a bar of 9% and 39% for predicting no change", "least_change_taken_as_resolved": "26%"}, "mean bond length": {"bar": "missed, with an error in a change of 2.7% among films, against a bar of 2% and 22% for predicting no change", "least_change_taken_as_resolved": "4%"}, "mean coordination number": {"bar": "missed, with an error in a change of 13% (15% among films), against a bar of 10% and 69% for predicting no change", "least_change_taken_as_resolved": "17%"}}}, "atoms_in_the_cell": {"Al": 15, "La": 12, "N": 19, "O": 40, "Si": 14}, "density_g_per_cm3": 4.21, "youngs_modulus_gpa": 116.373, "mean_coordination": 4.951, "mean_bond_length_angstrom": 2.08, "formation_energy_ev_per_atom": -2.698, "static_dielectric_constant": 13.742, "refractive_index": 1.905, "tauc_gap_ev": 4.629, "bulk_modulus_gpa": 88.28, "shear_modulus_gpa": 45.448, "electronic_dielectric_constant": 3.536, "hse06_gap_between_levels_at_gamma_ev": 4.069, "failures": [], "structure_from_the_learned_potential": {"cubic_cell_side_angstrom": 10.998, "positions_angstrom": {"Al": [[3.666, 6.755, 4.286], [8.839, 6.173, 5.376], [7.899, 1.028, 6.806], [10.726, 1.284, 4.014], [9.995, 8.15, 7.954], [3.926, 0.414, 0.663], [8.564, 2.092, 2.05], [9.543, 9.982, 1.909], [7.652, 8.438, 5.771], [9.582, 4.471, 0.208], [8.361, 2.742, 9.44], [1.509, 9.57, 0.861], [4.118, 8.752, 2.06], [7.847, 10.941, 3.945], [0.531, 6.624, 10.463]], "La": [[0.672, 1.633, 0.443], [0.828, 8.064, 4.126], [5.79, 3.406, 4.083], [5.086, 2.394, 8.46], [3.391, 4.739, 1.751], [2.238, 7.244, 7.777], [5.298, 9.643, 8.39], [2.33, 0.181, 6.261], [0.191, 2.816, 7.894], [1.361, 4.137, 4.895], [8.795, 6.883, 2.152], [6.264, 5.618, 10.508]], "N": [[7.519, 7.21, 4.412], [5.054, 5.671, 3.831], [9.36, 0.686, 2.946], [6.802, 3.156, 10.172], [4.708, 8.365, 3.802], [8.157, 4.486, 5.636], [8.469, 10.028, 5.445], [9.422, 9.535, 9.048], [6.952, 1.352, 1.454], [8.746, 7.284, 6.915], [0.685, 0.567, 8.983], [6.889, 5.419, 8.065], [2.516, 10.679, 10.821], [2.207, 5.786, 10.416], [3.468, 0.24, 4.087], [10.382, 2.839, 4.965], [7.337, 7.745, 9.474], [5.027, 10.161, 1.358], [9.693, 0.594, 7.191]], "O": [[3.968, 7.669, 9.469], [4.895, 1.527, 10.735], [6.467, 7.086, 1.943], [6.124, 10.804, 4.311], [0.165, 10.842, 4.982], [1.857, 2.417, 6.336], [6.351, 8.081, 6.987], [7.815, 1.769, 5.158], [10.639, 5.803, 0.662], [7.677, 9.932, 2.324], [0.052, 7.055, 8.834], [7.171, 10.171, 10.687], [3.349, 3.096, 3.715], [5.764, 3.51, 6.439], [10.889, 9.012, 6.63], [9.778, 2.94, 1.08], [10.418, 6.174, 4.579], [10.152, 8.693, 2.941], [1.668, 3.167, 9.917], [1.568, 8.065, 10.909], [4.344, 9.866, 6.131], [8.157, 3.371, 3.244], [2.613, 7.111, 5.626], [9.691, 3.922, 9.538], [2.299, 6.008, 3.33], [8.106, 5.24, 0.652], [3.424, 0.689, 8.439], [7.925, 2.777, 7.678], [4.121, 4.26, 9.548], [6.503, 0.457, 7.686], [9.074, 8.656, 0.564], [1.231, 1.755, 3.248], [3.084, 1.638, 1.632], [0.033, 10.464, 1.029], [3.905, 7.203, 1.076], [1.947, 4.778, 7.885], [2.352, 9.061, 2.3], [5.402, 3.641, 1.455], [9.29, 1.26, 9.738], [2.318, 9.501, 8.229]], "Si": [[6.054, 2.449, 0.488], [2.871, 1.555, 3.245], [8.764, 3.144, 4.772], [8.25, 8.993, 10.189], [2.524, 4.448, 9.392], [7.343, 7.033, 7.928], [7.171, 4.18, 6.984], [3.047, 7.243, 10.708], [6.648, 10.627, 1.219], [10.021, 0.109, 8.819], [4.706, 10.097, 4.547], [2.206, 10.828, 9.187], [6.061, 7.055, 3.517], [10.015, 10.33, 6.063]]}}, "structure_relaxed_by_dft": {"cubic_cell_side_angstrom": 10.996, "positions_angstrom": {"Al": [[3.654, 6.724, 4.268], [8.813, 6.176, 5.37], [7.895, 1.032, 6.806], [10.739, 1.307, 4.025], [9.993, 8.152, 7.947], [3.922, 0.422, 0.669], [8.573, 2.101, 2.055], [9.538, 9.985, 1.912], [7.636, 8.443, 5.759], [9.586, 4.479, 0.197], [8.367, 2.744, 9.428], [1.503, 9.564, 0.878], [4.121, 8.737, 2.056], [7.847, 10.95, 3.949], [0.521, 6.643, 10.455]], "La": [[0.646, 1.61, 0.414], [0.815, 8.033, 4.128], [5.802, 3.426, 4.083], [5.095, 2.389, 8.474], [3.394, 4.713, 1.735], [2.262, 7.226, 7.778], [5.291, 9.643, 8.397], [2.322, 0.173, 6.263], [0.194, 2.805, 7.87], [1.372, 4.172, 4.897], [8.797, 6.882, 2.161], [6.25, 5.64, 10.529]], "N": [[7.506, 7.202, 4.404], [5.047, 5.665, 3.792], [9.371, 0.694, 2.952], [6.812, 3.158, 10.175], [4.696, 8.347, 3.803], [8.122, 4.49, 5.63], [8.481, 10.024, 5.438], [9.413, 9.534, 9.041], [6.956, 1.356, 1.471], [8.739, 7.283, 6.906], [0.694, 0.56, 8.969], [6.873, 5.428, 8.076], [2.52, 10.663, 10.829], [2.196, 5.802, 10.386], [3.478, 0.27, 4.096], [10.385, 2.853, 4.996], [7.335, 7.75, 9.477], [5.027, 10.157, 1.362], [9.695, 0.602, 7.191]], "O": [[3.995, 7.662, 9.475], [4.908, 1.516, 10.739], [6.466, 7.096, 1.923], [6.134, 10.761, 4.325], [0.178, 10.855, 4.982], [1.87, 2.404, 6.329], [6.351, 8.087, 6.99], [7.811, 1.77, 5.155], [10.651, 5.799, 0.666], [7.688, 9.939, 2.326], [0.061, 7.063, 8.82], [7.176, 10.179, 10.688], [3.367, 3.116, 3.719], [5.736, 3.517, 6.443], [10.896, 9.018, 6.628], [9.784, 2.954, 1.081], [10.394, 6.165, 4.562], [10.164, 8.696, 2.937], [1.662, 3.174, 9.957], [1.569, 8.069, 10.913], [4.313, 9.834, 6.124], [8.169, 3.379, 3.246], [2.584, 6.991, 5.62], [9.691, 3.933, 9.524], [2.284, 5.976, 3.303], [8.112, 5.247, 0.654], [3.441, 0.686, 8.454], [7.908, 2.782, 7.674], [4.117, 4.259, 9.588], [6.496, 0.459, 7.686], [9.075, 8.656, 0.571], [1.231, 1.805, 3.25], [3.083, 1.662, 1.626], [0.022, 10.451, 1.02], [3.904, 7.183, 1.074], [1.95, 4.756, 7.884], [2.351, 9.045, 2.311], [5.41, 3.645, 1.447], [9.306, 1.267, 9.741], [2.34, 9.491, 8.232]], "Si": [[6.065, 2.444, 0.489], [2.871, 1.579, 3.247], [8.766, 3.154, 4.785], [8.251, 8.994, 10.191], [2.519, 4.444, 9.402], [7.34, 7.037, 7.93], [7.15, 4.19, 6.988], [3.044, 7.24, 10.704], [6.647, 10.629, 1.225], [10.027, 0.105, 8.815], [4.694, 10.091, 4.542], [2.211, 10.819, 9.195], [6.05, 7.056, 3.502], [10.02, 10.333, 6.057]]}}, "run_times": ["melt and quench on the learned potential PET-MAD-S 1.6 (with VASP's single points, to correct its pressure), 6 runs (95 to 102 atoms): 8,487 to 10,216 s each on 4 vCPUs (AMD EPYC).", "r²SCAN+rVV10 relaxation in VASP, 6 runs (95 to 102 atoms): 364 to 835 s each on 16 vCPUs (AMD EPYC, Intel Xeon).", "r²SCAN response to a field in VASP, 4 runs (95 to 102 atoms): 1,092 to 3,473 s each on 16 vCPUs (AMD EPYC, Intel Xeon).", "r²SCAN+rVV10 force constants in VASP, 4 runs (95 to 102 atoms): 632 to 1,980 s each on 16 vCPUs (AMD EPYC, Intel Xeon).", "r²SCAN+rVV10 elastic constants in VASP, 6 runs (95 to 102 atoms): 1,149 to 2,551 s each on 16 vCPUs (AMD EPYC, Intel Xeon).", "HSE06 levels in VASP, 4 runs (95 to 102 atoms): 134 to 409 s each on 16 vCPUs (AMD EPYC, Intel Xeon).", "r²SCAN optical spectrum in VASP, 4 runs (95 to 102 atoms): 988 to 1,803 s each on 16 vCPUs (AMD EPYC)."]}